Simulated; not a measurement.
{"formula": "Y12Co6Te", "space_group": "Im-3", "property": "plasma frequency and Fermi velocity", "method": {"name": "r²SCAN", "program": "The DFT code and BoltzTraP2 26.3.1", "known_error": "In our tests on 28 metals, its plasma frequencies missed the measured ones by 13% in the median and were mostly too high, most of all in the magnets Fe and FeSn, at 1.7 and 2.6 times the measured."}, "notes": ["BoltzTraP2 interpolated the bands from 518 irreducible k-points. The sums over the Fermi surface are at 300 K, without spin–orbit coupling. The plasma frequency is Drude's, unscreened. All electrons are taken to have one mean free path λ, which isn't calculated. Correlations that make electrons heavier are left out.", "These are the figures of the magnetic order that is given, and can change much with that order.", "The remaining notes are on the crystal's structure and ground state.", "r²SCAN can give a metal moments that are too large, or that the real one lacks, and can choose the wrong order."], "structure": {"cell": {"a": 9.754}, "sites": [["Y", "24g", 0, 0.1959, 0.306], ["Co", "12e", 0.1109, 0, 0.5], ["Te", "2a", 0, 0, 0]], "relaxed_in": "r²SCAN", "starting_structure": "a calculated one from the Alexandria database"}, "values": {"plasma_frequency_eV": 1.3, "rms_fermi_velocity_1e5_m_per_s": 1.7, "resistivity_times_mean_free_path_1e-16_ohm_m2": 54.0, "spin_polarisation_of_current_percent": 80}, "ground_state": {"method": "r²SCAN", "program": "dft", "energy_above_hull_meV_per_atom": 31, "magnetic_order": "ferromagnetic"}, "notes_on_the_results": {"notes": ["The mean plasma frequency is 1.23 eV for the majority spin and 0.41 eV for the minority spin, which add in squares. In these sums the two spins have 0.46 and 0.08 states per eV and atom, with root-mean-square velocities of 1.75 and 1.39 × 10⁵ m/s. With one relaxation time, the current's spin polarisation is 80%, in favour of the majority spin."]}, "run_times": {"this_property": ["r²SCAN single point with band energies, 10 runs (19 atoms, 6×6×6 k-mesh, spin-polarised): from 22 s (bands at 18 k-points) to 2.2 min (bands at 320 k-points) on 16 vCPUs, summing to 13 min.", "BoltzTraP2, band interpolation and Boltzmann transport, 5 runs (19 atoms, 22 bands): from 3 s (18 irreducible k-points) to 8 s (518 irreducible k-points) on 4 vCPUs (Intel Xeon), summing to 22 s.", "Together these used 3.4 vCPU-hours."]}}